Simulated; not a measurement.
{"step": "SiH2Cl2* → SiH2Cl* + Cl*", "covered_by": "Co*, 6 in the cell, or 5.4 a nm²", "face": "CoSi₂(111)", "about": "Part of a network of reactions for the thermal atomic layer deposition of CoSi2 on itself. The slab was cut from the crystal at rev-vdW-DF2's lattice (a = 5.349 Å), and is 10.7 Å thick, with its lowest 50% of atoms held and Si outermost. In rev-vdW-DF2 it had the lowest surface energy of 18 endings of 9 low-index faces that aren't polar, each in its smallest cell, at chemical potentials midway between those of the film's equilibria with its two neighbouring solids. In rev-vdW-DF2's tests of this slab with Cl, CO and an adatom, a finer k-mesh than the energies' moved an energy of adsorption by up to 0.02 eV (1.6%), a wider cell (where the site was the same) by 0.01 eV (1.2%), and more held layers by 0.09 eV (7.5%), where the percentages are of those energies' mean size.", "method": "Plane-wave PAW DFT in our DFT code. rev-vdW-DF2 made the structures and vibrations, from starts that learned potentials proposed, and r²SCAN+rVV10, optB88-vdW and RPBE are single points on those structures. optB88-vdW is close kin to rev-vdW-DF2, so their agreement shows little. RPBE has no dispersion, so it binds large fragments too weakly, to the slab and to each other. A star marks what is adsorbed. Energies are electronic, with no zero-point energy unless they say so. PET-MAD ran with D3 dispersion. The slab is Co36Si72, with its lowest 54 atoms held, in a cell of 1.12 nm² by 30 Å, with a dipole correction. Its k-mesh is 2×2 shifted for structures and 3×3 shifted for energies, which are extrapolated from a Gaussian smearing of 0.2 eV. Each energy had a search for lower electronic states. rev-vdW-DF2's also tested for a magnet, and the other methods have spin only where it found one. But r²SCAN+rVV10, which favours magnets, was tried with spin on this layer in any case. In a bond or a structure the slab's atoms are marked (s) and the layer's (l), and z is from the slab's highest atom under the layer alone. Atoms count as bonded within 1.22 times the sum of their covalent radii plus 0.1 Å, and hollows of different stacking aren't told apart. Wavenumbers are with the slab held still, so by the reduced mass the stretch of a bond to one of its atoms is too low, by up to about half where that atom is much the lighter. The layer is held still too, so the stretch of a heavy atom's bond to one of its light atoms can be several times too low. The layer serves as the surface. Its atoms stay near their places in the lowest arrangement found in which all touch the slab, and none of the slab's moves by over about 1.8 Å. Each energy is taken against that layer alone. Whatever the equation names is added to the whole layer. Whether such a layer would form, or last at a process's temperature, isn't tested here. Each reactant and product is at its lowest found, in a cell of its own with the whole layer. But SiH2Cl2* was sought by landing the free molecule, so a lower form may lie behind a barrier. A path may pass through such a form, and the values still count from the given one.", "the_layer_alone_in_rev-vdW-DF2": {"copies_by_their_bonds": {"Co to 3 Co and 4 Si": 6}}, "search": "The learned potential PET-MAD began 18 scans and 40 guesses with the bonds half made, and refined the lowest. Another search began from a low pose of SiH2Cl2* that DFT had relaxed, and DFT also tried pulling that apart. DFT tried only the lowest few paths, and a lower one may exist. Moves between sites are taken to be faster than the step.", "known_errors": ["Against 15 barriers of small molecules on Ru, Rh, Ir and NiAl, derived from measurements (three are those of functionals that match molecular beams, one of them RPBE), the mean absolute error was 0.41 eV (46% of the mean size) in rev-vdW-DF2, 0.50 (55%) in r²SCAN+rVV10, 0.35 (39%) in optB88-vdW and 0.16 (18%) in RPBE. On average rev-vdW-DF2 put the 7 from the gas 0.56 eV (77%) too low, the 5 splittings on the surface 0.29 eV (31%) too low and the 3 recombinations 0.28 eV (22%) too high. In rev-vdW-DF2, 29 differences between them of over 0.2 eV (0.87 on average) were 58% off, and 86% had the right sign. So rev-vdW-DF2 missed our pass mark (0.2 eV and 25%, with differences under 50% off and 85% right in sign). RPBE met it. Trends between faces are barely tested. No measured case had a halogen, a precursor or a large ligand, or was on Mo or a silicide.", "That check is of clean faces. Among spectators only two values were checked, water's binding among O on Ru and CO's barrier to burning among O on Rh (with 0.44 of a layer, against the measured 0.5), and the mean absolute error was 0.18 eV (20% of the mean size) in rev-vdW-DF2, 0.33 (37%) in r²SCAN+rVV10, 0.18 (21%) in optB88-vdW and 0.27 (30%) in RPBE. These are too few for a pass.", "A lower arrangement may exist. A fragment that is no step's reactant has seldom had such a start.", "Of 161 random states and tops on covered faces, a search twice as long from another seed found one lower by over 0.1 eV for 29 (18%), by 1.12 eV at most, and only a higher one for 25. It found one for 1 of the 2 that had none.", "In 14 random cases with no spin in the narrower cells, VASP's r²SCAN+rVV10 gave the saddles' heights over their two ends within 0.008 eV of this program's on average (1.0% of their mean size), and 0.04 eV at worst."], "outcome": "The top is a saddle that was converged on DFT's forces, with a negative curvature along its mode. DFT relaxations from its two sides gave the structures before and after it. Those could stop at 0.05 eV/Å, so either may be a shelf and no true minimum.", "top_above_the_reactants_eV": {"covered": {"r²SCAN+rVV10": 1.87, "optB88-vdW": 1.7, "RPBE": 1.77}, "clean": {"rev-vdW-DF2": 0.79, "r²SCAN+rVV10": 0.86, "optB88-vdW": 0.88, "RPBE": 1.01}}, "top_above_the_free_molecule_eV": {"covered": {"r²SCAN+rVV10": -0.59, "RPBE": 0.37, "signs": "differ, but only by RPBE's"}, "clean": {"rev-vdW-DF2": 0.44, "r²SCAN+rVV10": 0.49, "optB88-vdW": 0.43, "RPBE": 1.19}}, "top_above_the_products_eV": {"covered": {"r²SCAN+rVV10": 2.35, "optB88-vdW": 1.96, "RPBE": 2.02}, "clean": {"rev-vdW-DF2": 1.54, "r²SCAN+rVV10": 1.83, "optB88-vdW": 1.47, "RPBE": 1.41}}, "reaction_energy_eV": {"covered": {"rev-vdW-DF2": -0.35, "r²SCAN+rVV10": -0.48, "optB88-vdW": -0.26, "RPBE": -0.25, "range": "0.23 eV, 69% of their mean size (0.22 eV without RPBE)", "signs": "agree"}, "clean": {"rev-vdW-DF2": -0.74, "r²SCAN+rVV10": -0.97, "optB88-vdW": -0.59, "RPBE": -0.4}}, "rise_of_the_top_from_the_clean_face_eV": {"r²SCAN+rVV10": -1.09, "RPBE": -0.82, "signs": "agree"}, "rates": {"about": "By transition-state theory, at kT/h over the highest in free energy of the top and the two sides, with no tunnelling, diffusion or count of equivalent paths. Where two fragments meet, a constant is per site, and is to be multiplied by both coverages. The adsorbate's atoms vibrate harmonically on a rigid slab, with imaginary modes and those under 50 cm⁻¹ raised to that, which understates the entropy of what is loosely bound. They leave out the layer's own vibrations and the entropy of its arrangements.", "°C": [200, 300, 400], "forward": {"rev-vdW-DF2_zero_point_change_to_the_top_eV": 0.07, "rev-vdW-DF2_prefactor_over_the_top_at_300_°C_per_s": "8.6e+12", "log10_rate_constant_per_s": {"rev-vdW-DF2": [-7.4, -3.9, -1.4], "r²SCAN+rVV10": [-7.8, -4.2, -1.6], "optB88-vdW": [-5.9, -2.7, -0.4], "RPBE": [-6.7, -3.3, -0.9], "range": [1.9, 1.5, 1.2], "range_without_RPBE": [1.9, 1.5, 1.2]}}, "backward": {"rev-vdW-DF2_zero_point_change_to_the_top_eV": 0.05, "rev-vdW-DF2_prefactor_over_the_top_at_300_°C_per_s": "1.5e+13", "log10_rate_constant_per_s": {"rev-vdW-DF2": [-10.6, -6.5, -3.5], "r²SCAN+rVV10": [-12.4, -7.9, -4.8], "optB88-vdW": [-8.2, -4.5, -1.8], "RPBE": [-8.9, -5.0, -2.3], "range": [4.2, 3.4, 3.0], "range_without_RPBE": [4.2, 3.4, 3.0]}}, "from_the_gas": {"about": "Of an ideal gas that is trapped at every collision, and then either leaves or takes this step, on 15 sites a nm².", "collisions_per_site_and_s_at_10_Pa": [8000.0, 7300.0, 6700.0], "log10_chance_per_collision": {"rev-vdW-DF2": [0.0, -0.1, -0.3], "r²SCAN+rVV10": [0.0, -0.1, -0.2], "optB88-vdW": [0.0, -0.1, -0.3], "RPBE": [-8.6, -7.7, -7.1], "range": [8.6, 7.6, 6.9], "range_without_RPBE": [0.0, 0.0, 0.1]}}}, "in_rev-vdW-DF2": {"apart": {"SiH2Cl2*": "Si to 2 Co and 1 Si; H to 1 Co (×2); Cl to 1 Co", "Cl*": "Cl to 2 Co", "SiH2Cl*": "Si to 4 Co and 3 Si; H to 1 Co (×2); Cl to 1 Co"}, "along_the_path": {"before": {"eV_against_the_top_on_the_structures_mesh": -0.27, "parting_Cl1–Si2_Å": 2.08, "bonded": "Cl to 1 Co (×2)"}, "top": {"eV_against_the_top_on_the_structures_mesh": 0.0, "parting_Cl1–Si2_Å": 2.15, "bonded": "Cl to 1 Co (×2); Si to 1 Co"}, "after": {"eV_against_the_top_on_the_structures_mesh": -0.73, "parting_Cl1–Si2_Å": 3.03, "bonded": "Cl to 2 Co; Si to 1 Co; Cl to 1 Co"}}, "at_the_top": {"bonds_to_the_slab_Å": {"Cl1–Co(l)": [2.32], "Si2–Co(l)": [2.75], "Cl5–Co(l)": [2.3]}, "own_bonds_Å": {"Cl1–Si2": 2.15, "Si2–H3": 1.49, "Si2–H4": 1.49, "Si2–Cl5": 2.17}, "bader_charge_e": -0.18, "bader_charges_e": {"Cl1": -0.69, "Si2": 2.46, "H3": -0.64, "H4": -0.62, "Cl5": -0.69}, "work_function_eV": {"the_layer_alone": 4.79, "with_it": 4.61}, "wavenumbers_cm-1": "99i 48 52 92 101 179 201 352 419 516 600 873 927 2138 2148", "structure_Å": "Cl1 0.00 0.00 2.67; Si2 -0.02 -2.14 2.83; H3 0.08 -2.18 4.31; H4 -1.30 -2.80 2.43; Cl5 1.73 -3.39 2.58; Co(l) 0.14 -0.73 0.47; Co(l) 1.99 -3.92 0.36"}}, "notes": ["SiH2Cl2* is bound differently on the clean face (no bond to the slab), so the two faces' values are of unlike states."], "doubts": ["Some of these results are doubtful; see the notes after them."], "notes_on_the_results": {"doubts": ["SiH2Cl2* has a moment in r²SCAN+rVV10 that differs from rev-vdW-DF2's by over 2 μB, so that energy may include the slab's own magnetism.", "In rev-vdW-DF2 1 of 5 starts of SiH2Cl2* didn't stay as they were. The lowest of those became SiHCl2* + H*, 0.32 eV above the given state, which may be short-lived.", "On PET-MAD 73 of 112 starts of SiH2Cl2* broke up, so it may split as it lands. Its state is only the lowest that stayed whole.", "Cl* has a moment in r²SCAN+rVV10 that differs from rev-vdW-DF2's by over 2 μB, so that energy may include the slab's own magnetism.", "SiH2Cl* has a moment in r²SCAN+rVV10 that differs from rev-vdW-DF2's by over 2 μB, so that energy may include the slab's own magnetism.", "The top has a moment in r²SCAN+rVV10 that differs from rev-vdW-DF2's by over 2 μB, so that energy may include the slab's own magnetism.", "The top had the program's warning on its electronic state: lower energy magnetic state.", "The layer alone has a moment in r²SCAN+rVV10 that differs from rev-vdW-DF2's by over 2 μB, so that energy may include the slab's own magnetism."]}, "run_times": ["a search for a fragment's layers with the learned potential PET-MAD (134 atoms): 1,951 s on 16 vCPUs (AMD EPYC).", "anneals by molecular dynamics, and relaxations with a learned potential, and not DFT (114 atoms): 98 s on one shared H100.", "relaxations with a learned potential, and not DFT (114 atoms): 1 s on one shared H100.", "rev-vdW-DF2 relaxation of a slab in our DFT code, 4 runs (114 atoms): 121 to 277 s each on 16 vCPUs (AMD EPYC).", "rev-vdW-DF2 single point on a slab in our DFT code, with a search for lower electronic states, 4 runs (114 to 119 atoms): 42 to 1,445 s each on 16 vCPUs (AMD EPYC, Intel Xeon).", "a search for a fragment's poses with the learned potential PET-MAD (119 atoms): 1,554 s on 16 vCPUs (Intel Xeon).", "a search for a step's saddles with the learned potential PET-MAD, 2 runs (119 atoms): 1,844 to 1,892 s each on 16 vCPUs (AMD EPYC, Intel Xeon).", "rev-vdW-DF2 search for a saddle and its ends in our DFT code, with the learned potential PET-MAD choosing the steps, 3 runs (119 atoms): 936 to 12,753 s each on 16 vCPUs (AMD EPYC, Intel Xeon).", "r²SCAN+rVV10 single point on a slab in our DFT code, with a search for lower electronic states, 2 runs (114 to 119 atoms): 181 to 190 s each on 16 vCPUs (AMD EPYC).", "optB88-vdW single point on a slab in our DFT code, with a search for lower electronic states, 2 runs (114 to 119 atoms): 78 to 183 s each on 16 vCPUs (Intel Xeon).", "RPBE single point on a slab in our DFT code, with a search for lower electronic states, 2 runs (114 to 119 atoms): 46 to 67 s each on 16 vCPUs (AMD EPYC, Intel Xeon).", "r²SCAN+rVV10 single point on a slab in our DFT code, with a search for lower electronic states, 2 runs (114 to 119 atoms): 613 to 839 s each on 32 vCPUs (AMD EPYC, Intel Xeon).", "rev-vdW-DF2 force constants of an adsorbate by finite differences in our DFT code (119 atoms): 868 s on 16 vCPUs (Intel Xeon)."]}